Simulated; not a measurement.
{"formula": "HfNb2C3", "space_group": "P-3m1", "property": "shifts of the vibrations at Γ with pressure", "method": {"name": "harmonic modes at Γ, from force constants by perturbation theory in r²SCAN, in cells with 2% less and more volume, with the shape and atoms relaxed", "program": "The DFT code, with our own scripts for the modes and their slopes", "known_error": "In our only test on a metal, Sb, the slope was nearly twice the measured one, while in 14 insulators without moments, half of 62 measured slopes, all under 10 cm⁻¹ per GPa, were met within 0.4."}, "notes": ["A Grüneisen parameter is −d ln ν/d ln V, and a slope is that times the frequency over the bulk modulus, both at zero pressure and 0 K.", "In our tests, two codes' Grüneisen parameters differed by up to 0.15 for lines above 170 cm⁻¹, and mostly by up to 0.4 for those from 90 to 150, and none under 90 was compared. For a line near 90 cm⁻¹ that pressure softens fast, they were −5.9 and −4.4.", "In our tests on 20 non-magnetic metals in r²SCAN, 1.5 times the k-points along each axis changed the highest line's Grüneisen parameter by 3% or less in 18, and by 10 and 14% in the other two.", "The k-points can move a metal's low modes far: in our tests a denser mesh raised one by half in one metal, and made a large imaginary one real in another.", "The values leave out spin–orbit coupling."], "caution": "Some of these results are doubtful; see the notes after them.", "structure": {"cell": {"a": 3.206, "c": 7.841}, "sites": [["Hf", "1a", 0, 0, 0], ["Nb", "2d", "1/3", "2/3", 0.3399], ["C", "1b", 0, 0, 0.5], ["C", "2d", "1/3", "2/3", 0.828]], "relaxed_in": "r²SCAN", "starting_structure": "a calculated one from the Open Quantum Materials Database"}, "values": {"highest_mode_slope_cm-1_per_GPa": 2.3, "highest_mode_gruneisen_parameter": 1.04, "least_gruneisen_parameter_of_modes_from_50_cm-1": 0.55, "modes": [{"frequency_cm-1": 122, "symmetry": "Eu", "allowed_in": "infrared", "gruneisen_parameter": 2.7, "slope_cm-1_per_GPa": 1.1, "kinetic_energy_and_motion": "Hf 53%, Nb 45%"}, {"frequency_cm-1": 130, "symmetry": "Eg", "allowed_in": "Raman", "gruneisen_parameter": 2.3, "slope_cm-1_per_GPa": 1.1, "kinetic_energy_and_motion": "Nb 100%"}, {"frequency_cm-1": 203, "symmetry": "A2u", "allowed_in": "infrared", "gruneisen_parameter": 1.79, "slope_cm-1_per_GPa": 1.3, "kinetic_energy_and_motion": "Hf 54%, Nb 44%"}, {"frequency_cm-1": 214, "symmetry": "A1g", "allowed_in": "Raman", "gruneisen_parameter": 0.55, "slope_cm-1_per_GPa": 0.4, "kinetic_energy_and_motion": "Nb 100%"}, {"frequency_cm-1": 525, "symmetry": "Eu", "allowed_in": "infrared", "gruneisen_parameter": 1.88, "slope_cm-1_per_GPa": 3.4, "kinetic_energy_and_motion": "C 92%; stretches Nb–C and Hf–C"}, {"frequency_cm-1": 537, "symmetry": "A2u", "allowed_in": "infrared", "gruneisen_parameter": 1.96, "slope_cm-1_per_GPa": 3.7, "kinetic_energy_and_motion": "C 89%; stretches Nb–C"}, {"frequency_cm-1": 538, "symmetry": "Eg", "allowed_in": "Raman", "gruneisen_parameter": 1.67, "slope_cm-1_per_GPa": 3.1, "kinetic_energy_and_motion": "C 100%"}, {"frequency_cm-1": 577, "symmetry": "Eu", "allowed_in": "infrared", "gruneisen_parameter": 1.42, "slope_cm-1_per_GPa": 2.8, "kinetic_energy_and_motion": "C 97%; stretches Nb–C"}, {"frequency_cm-1": 618, "symmetry": "A2u", "allowed_in": "infrared", "gruneisen_parameter": 1.44, "slope_cm-1_per_GPa": 3.1, "kinetic_energy_and_motion": "C 100%; stretches Nb–C"}, {"frequency_cm-1": 630, "symmetry": "A1g", "allowed_in": "Raman", "gruneisen_parameter": 1.04, "slope_cm-1_per_GPa": 2.3, "kinetic_energy_and_motion": "C 100%; stretches Hf–C and Nb–C"}], "bulk_modulus_GPa": 288, "percent_change_of_axes_for_1_percent_of_volume": {"a": 0.34, "c": 0.31}}, "ground_state": {"method": "r²SCAN", "program": "dft", "energy_above_hull_meV_per_atom": 0, "magnetic_order": "none"}, "notes_on_the_results": {"notes": ["If it's really a metal, free electrons largely hide the infrared lines.", "A separate calculation of its harmonic spectrum, by frozen waves, found no imaginary mode at its own wavevectors."]}, "run_times": {"this_property": ["r²SCAN relaxation in a fixed cell, 5 runs (6 atoms, 1,125 k-points): from 6 s (1 step) to 8 s (4 steps) on 16 vCPUs, summing to 33 s.", "r²SCAN DFPT Γ-point phonons with their ground state, 3 runs (6 atoms, 1,125 k-points): 2.3 to 4.3 min each on 16 vCPUs (Intel Xeon), summing to 9.4 min.", "Together these used 2.7 vCPU-hours."]}}